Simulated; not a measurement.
{"formula": "AuI", "space_group": "P4_2/ncm", "property": "Seebeck coefficient against doping and temperature", "of": {"carriers": "holes"}, "method": {"name": "Boltzmann equation at a constant relaxation time, on HSE06's bands with spin–orbit coupling, as our own script fitted them to its levels and r²SCAN's", "program": "The DFT code and BoltzTraP2 26.3.1", "known_error": "In our only tests with gaps over 1 eV in r²SCAN, on three oxides and TiCoSb, whose gaps reach 2.2 eV, it fell short of all 14 measured coefficients, typically by a third. Our checks add no k-points between the lines that a note describes, so a value can occasionally be off by several times what they show, above all where many bands cross near an edge, as in a supercell."}, "notes": ["Each mass is that of one parabolic band with as many holes and the same conductivity or Seebeck coefficient.", "The values without an axis are for grains of all orientations side by side.", "While one sign of carrier conducts, the coefficient depends on how the relaxation time changes with energy, and not on its length. The second set of values has scattering in proportion to the density of states, which in doped crystals missed measurements by more, nearly always falling short, and sometimes had the wrong sign.", "Doping only moves the Fermi level in the static crystal's bands, which is crude at 10²¹ per cm³. Phonon drag and polarons are left out, and whether the crystal can be so doped or so heated isn't calculated.", "The remaining notes are on the crystal's structure and ground state.", "In our tests on compounds of Rh, Ir, Pd, Pt or Au with oxygen or a halogen, the gap in r²SCAN+rVV10 was typically 30 to 50% narrower than HSE06's, which may itself be too wide.", "With spin–orbit coupling a gap in r²SCAN+rVV10 is usually too narrow, so it needn't be nearer the real one than the gap without."], "values": {"net_doping_per_cm3": [1e+18, 1e+19, 1e+20, 1e+21], "seebeck_coefficient_microvolt_per_K": {"300 K": [396, 206, 69, 44], "600 K": [493, 298, 130, 75], "900 K": [561, 365, 188, 101]}, "seebeck_coefficient_with_scattering_by_density_of_states_microvolt_per_K": {"300 K": [346, 159, 33, -30], "600 K": [432, 238, 71, -13], "900 K": [485, 289, 108, 0]}, "seebeck_coefficient_by_axis_microvolt_per_K": {"a": {"300 K": [396, 207, 70, 46], "600 K": [495, 301, 134, 78], "900 K": [566, 370, 194, 105]}, "c": {"300 K": [394, 204, 59, null], "600 K": [479, 283, 103, null], "900 K": [525, 328, 140, null]}}, "conductivity_over_relaxation_time_1e18_per_ohm_m_s": {"300 K": [0.062, 0.61, 5.3, 31], "600 K": [0.056, 0.55, 4.9, 31], "900 K": [0.049, 0.48, 4.4, 30]}, "conductivity_over_relaxation_time_by_axis_1e18_per_ohm_m_s": {"a": {"300 K": [0.079, 0.78, 6.8, 44], "600 K": [0.071, 0.71, 6.4, 44], "900 K": [0.064, 0.64, 5.9, 43]}, "c": {"300 K": [0.028, 0.27, 2.3, null], "600 K": [0.024, 0.23, 1.9, null], "900 K": [0.019, 0.18, 1.5, null]}}, "undoped_seebeck_coefficient_microvolt_per_K": {"900 K": 84}, "undoped_seebeck_coefficient_with_scattering_by_density_of_states_microvolt_per_K": {"900 K": 906}, "undoped_seebeck_coefficient_by_axis_microvolt_per_K": {"a": {"900 K": 285}, "c": {"900 K": -578}}, "undoped_conductivity_over_relaxation_time_1e18_per_ohm_m_s": {"900 K": 4.4e-05}, "undoped_conductivity_over_relaxation_time_by_axis_1e18_per_ohm_m_s": {"a": {"900 K": 5.1e-05}, "c": {"900 K": 3.1e-05}}, "undoped_carriers_of_each_sign_per_cm3": {"900 K": 510000000000000.0}, "fermi_level_below_the_valence_band_top_eV": {"300 K": [-0.05, 0.01, 0.15, 0.47], "600 K": [-0.17, -0.04, 0.13, 0.45], "900 K": [-0.31, -0.13, 0.09, 0.42]}, "conductivity_mass_in_electron_masses": {"300 K": [0.45, 0.46, 0.53, 0.91], "600 K": [0.51, 0.51, 0.57, 0.91], "900 K": [0.58, 0.58, 0.64, 0.93]}, "seebeck_mass_in_electron_masses": {"300 K": [0.47, 0.47, 0.51, 1.5], "600 K": [0.5, 0.5, 0.54, 1.3], "900 K": [0.56, 0.57, 0.62, 1.2]}, "highest_power_factor_over_relaxation_time_1e10_W_per_m_K2_s": {"300 K": 6.1, "600 K": 17, "900 K": 31}, "doping_at_that_power_factor_per_cm3": {"300 K": 1e+21, "600 K": 1e+21, "900 K": 1e+21}, "seebeck_coefficient_at_that_power_factor_microvolt_per_K": {"300 K": 44, "600 K": 75, "900 K": 101}, "with_a_coefficient_of_at_least_100_microvolt_per_K": {"highest_power_factor_over_relaxation_time_1e10_W_per_m_K2_s": {"300 K": 3.0, "600 K": 8.3}, "doping_at_that_power_factor_per_cm3": {"300 K": 3e+19, "600 K": 1e+20}, "seebeck_coefficient_at_that_power_factor_microvolt_per_K": {"300 K": 129, "600 K": 126}}, "gap_of_these_bands_eV": 1.95}, "structure": {"origin_choice": 2, "cell": {"a": 4.249, "c": 14.137}, "sites": [["Au", "4c", 0, 0, 0.5], ["I", "4e", 0.25, 0.25, 0.1528]], "relaxed_in": "r²SCAN+rVV10", "starting_structure": "a measured one from the Crystallography Open Database"}, "ground_state": {"method": "r²SCAN+rVV10", "program": "dft", "energy_above_hull_meV_per_atom": 4, "magnetic_order": "none"}, "notes_on_the_results": {"notes": ["The bands are r²SCAN's, corrected by a fit to HSE06's own levels at 36 k-points. Near the edges the fit misses a point that is left out of it by about 7 meV, on average.", "The bands have a gap of 1.95 eV, against a gap of 1.40 eV in r²SCAN with spin–orbit coupling.", "The sums count the calculated bands' states within 1.2 eV of the band edges, with BoltzTraP2's limit on the Fermi function's argument (fd._FD_XMAX) set to 60. For the second set, our script finds the mean squared velocity at each energy in bins of 0.005 meV, on up to eight randomly shifted k-meshes.", "BoltzTraP2 interpolated the bands from 790 k-points that symmetry leaves distinct, and misses further points near the edges by about 3 meV. The crystal's lattice planes lie up to 14.1 Å apart, so each k-point near a band edge was put on a line of 16 across the zone, at right angles to those planes. As a check, the sums were repeated with lines of half as many, and with a Fourier series that is smoother from one line to the next, each time with other random shifts. That changes the given tables of Seebeck coefficients and conductivities by 3% or less, with a coefficient's size taken as at least 86 μV/K and at most 500. Any that it changes by over 5%, or doesn't give, is null, as is an axis's coefficient wherever its conductivity is. So is any mass or power factor that rests on one, or itself changes by over 10%, or whose best doping isn't settled.", "The undoped values hang on the gap, and the coefficient above all on the assumption that electrons and holes have the same relaxation time. At 900 K they hold only for a perfect crystal, since a real one's defects can outnumber so few carriers. At 300 and 600 K so few carriers cross the gap that they aren't given.", "The highest power factor is sought among the dopings of 10¹⁷ to 10²¹ per cm³ that give the coefficient the carriers' own sign, and leave the Fermi level within 0.5 eV of the gap. At 300, 600 and 900 K it is still rising at one of those limits. At 300 and 600 K its coefficient is under 100 μV/K in size, so the carriers' own conduction of heat would leave a poor thermoelectric."]}, "run_times": {"this_property": ["r²SCAN single point, 2 runs (8 atoms): 6 s (32 k-points) and 11 s (144 k-points) on 4 vCPUs (AMD EPYC).", "r²SCAN single point with band energies, 3 runs (8 atoms, 32 k-points): from 8 s (bands at 7 k-points) to 12 s (bands at 42 k-points) on 4 vCPUs (AMD EPYC), summing to 30 s.", "r²SCAN+SOC single point with band energies, 5 runs (8 atoms, 32 k-points): from 11 s (bands at 26 k-points) to 40 s (bands at 91 k-points) on 16 vCPUs, summing to 1.8 min.", "r²SCAN+SOC single point with band energies, 5 runs (8 atoms, 32 k-points): from 15 s (bands at 1 k-point) to 22 s (bands at 7 k-points) on 4 vCPUs (AMD EPYC), summing to 93 s.", "Gaussian-process model of a hybrid's correction to the bands, 3 runs: 1 s each on 4 vCPUs (Intel Xeon), summing to 3 s.", "HSE06+SOC single point with band energies, 2 runs (8 atoms, 16 k-points, light settings): 80 s (bands at 12 k-points) and 92 s (bands at 18 k-points) on 16 vCPUs (AMD EPYC).", "r²SCAN+SOC single point with band energies, 6 runs (8 atoms, 32 k-points): from 28 s to 30 s (both of those: bands at 90 k-points) on 16 vCPUs (Intel Xeon), summing to 2.9 min.", "BoltzTraP2, band interpolation and Boltzmann transport, 3 runs (8 atoms, 10 bands): from 17 s (429 irreducible k-points) to 24 s (790 irreducible k-points) on 4 vCPUs (AMD EPYC), summing to 62 s.", "Together these used 2.3 vCPU-hours."]}}